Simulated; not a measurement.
{"formula": "NaLiUBr6", "space_group": "P-31c", "property": "band gap", "method": {"name": "HSE06, without phonons or spin–orbit coupling", "program": "dft", "known_error": "We have no test on such magnets, and in our tests on four magnetic dioxides of actinides HSE06 missed the measured gap by 0.3 eV on average."}, "notes": ["The least direct gap is taken within one spin.", "HSE06's band edges were sought on its k-mesh, at points where the ground state's bands lie at or near their edges, and where its own levels pointed to a narrower gap. So a place that symmetry doesn't fix is usually taken from those bands, and is only rough.", "Spin–orbit coupling, which is left out, splits a partly filled f shell, and may change this gap markedly.", "Coordinates of k are in the reciprocal axes of the conventional cell.", "The remaining notes are on the crystal's structure and ground state.", "The ground state's moments on uranium are the spins alone, without the orbital moments that spin–orbit coupling brings. The real moments on uranium, and their order, may be quite different, or they may vanish.", "r²SCAN+U can choose the wrong magnetic order, or give one to a crystal that really has none."], "caution": "The crystal's structure or ground state is in some doubt; see the notes after the results.", "structure": {"cell": {"a": 7.012, "c": 13.246}, "sites": [["Na", "2b", 0, 0, 0], ["Li", "2c", "1/3", "2/3", 0.25], ["U", "2d", "2/3", "1/3", 0.25], ["Br", "12i", 0.0028, 0.3529, 0.1294]], "relaxed_in": "r²SCAN+U (U = 1 eV on uranium)", "starting_structure": "a calculated one from the Alexandria database"}, "values": {"band_gap_eV": 3.12, "gap_type": "indirect, but nearly direct", "valence_top_at": "near k = (0.33, 0.33, 0.25)", "conduction_bottom_at": "M", "least_direct_gap_eV": 3.14, "least_direct_gap_at": "H", "band_gap_with_spin_orbit_eV": null, "sizes_of_the_largest_moments_within_atomic_spheres_μB": {"U": 1.94}}, "ground_state": {"method": "r²SCAN+U", "program": "dft", "energy_above_hull_meV_per_atom": 4, "band_gap_eV": 1.78, "band_gap_with_spin_orbit_eV": 1.44, "magnetic_order": "ferromagnetic", "kind_of_order_is_decided_in_this_method": false}, "notes_on_the_results": {"notes": ["Both edges belong to the majority spin.", "HSE06 with spin–orbit coupling isn't set up here for magnets. The change that the coupling makes in r²SCAN+U would leave a gap of 2.78 eV, but what it does to this partly filled shell there needn't hold in HSE06.", "The remaining notes are on the crystal's structure and ground state.", "The magnetic order is undecided, since the lowest states are too close to rank with confidence. The spins lie 7.0 Å or more apart and hardly couple, so they would be paramagnetic at all but the lowest temperatures."]}, "run_times": {"this_property": ["HSE06 single point with band energies (18 atoms, 18 k-points, bands at 4 k-points, spin-polarised): 2.4 min on 16 vCPUs (AMD EPYC).", "HSE06 single point with band energies (18 atoms, 18 k-points, bands at 4 k-points, spin-polarised): 2.9 min on 32 vCPUs (Intel Xeon).", "PBEsol+U single point, 2 runs (18 atoms, 2×2×2 k-mesh, spin-polarised): 20 to 22 s each on 4 vCPUs (Intel Xeon).", "PBEsol+U search for the lowest filling of the orbitals (18 atoms, 2×2×2 k-mesh, spin-polarised, light settings): 62 s on 4 vCPUs (Intel Xeon).", "Together these used 2.3 vCPU-hours."]}}